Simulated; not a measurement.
{"formula": "C4H8O2", "space_group": "P-1", "property": "spin–orbit splittings at the band edges", "method": {"name": "r²SCAN with spin–orbit coupling", "program": "dft", "known_error": "In our tests on 11 semiconductors with no atom heavier than tellurium, r²SCAN's split-off energies were typically 5% under the measured ones (in Carrier and Wei, arXiv:cond-mat/0403409), while its gaps are usually too narrow, and its spin splittings have had only one test against measurement (Sakano et al., arXiv:1205.3005)."}, "notes": ["The bands, and so the gap, were made self-consistent with spin–orbit coupling, with no atom moved.", "The crystal has an inversion, which with time reversal keeps every level twofold, so no band's spins are split.", "Coordinates of k are in the reciprocal axes of the conventional cell.", "The remaining notes are on the crystal's structure and ground state.", "In a crystal of molecules, the gap in r²SCAN+rVV10 was typically 35 to 45% narrower than by G₀W₀ in our tests."], "caution": "The crystal's structure or ground state is in some doubt; see the notes after the results.", "values": {"r²SCAN_gap_without_the_coupling_eV": 5.65, "r²SCAN_gap_with_the_coupling_eV": 5.65, "valence_top_at": "zone-boundary point k = (0, 0.5, 0)", "conduction_bottom_at": "near k = (0.29, −0.29, 0.42)", "valence_spin_splitting_meV": 0, "valence_spin_splitting_coefficient_α_eV_Å": 0, "conduction_spin_splitting_meV": 0, "conduction_spin_splitting_coefficient_α_eV_Å": 0}, "structure": {"cell": {"a": 5.742, "b": 6.46, "c": 12.545, "alpha": 87.92, "beta": 89.24, "gamma": 83.66}, "sites": [["C", "2i", 0.0597, 0.217, 0.2345], ["C", "2i", 0.0758, 0.27, 0.61], ["C", "2i", 0.0899, 0.2118, 0.1144], ["C", "2i", 0.1927, 0.762, 0.7311], ["C", "2i", 0.3541, 0.2491, 0.7489], ["C", "2i", 0.3849, 0.2381, 0.8675], ["C", "2i", 0.3842, 0.6925, 0.0978], ["C", "2i", 0.4537, 0.7437, 0.5843], ["H", "2i", 0.0142, 0.3578, 0.076], ["H", "2i", 0.0035, 0.0863, 0.0818], ["H", "2i", 0.1139, 0.7197, 0.3937], ["H", "2i", 0.1409, 0.4064, 0.5715], ["H", "2i", 0.142, 0.3459, 0.2668], ["H", "2i", 0.1467, 0.0751, 0.2733], ["H", "2i", 0.1548, 0.129, 0.5729], ["H", "2i", 0.2757, 0.1883, 0.094], ["H", "2i", 0.2346, 0.3286, 0.9038], ["H", "2i", 0.2365, 0.778, 0.1382], ["H", "2i", 0.363, 0.7174, 0.0118], ["H", "2i", 0.372, 0.0748, 0.8918], ["H", "2i", 0.3805, 0.5272, 0.1173], ["H", "2i", 0.4411, 0.7449, 0.498], ["H", "2i", 0.4481, 0.4, 0.3855], ["H", "2i", 0.4638, 0.1224, 0.3903], ["O", "2i", 0.1269, 0.2627, 0.7225], ["O", "2i", 0.2156, 0.7563, 0.6243], ["O", "2i", 0.3597, 0.7525, 0.7899], ["O", "2i", 0.5111, 0.2428, 0.6829]], "relaxed_in": "r²SCAN+rVV10", "starting_structure": "a measured one from the Crystallography Open Database"}, "ground_state": {"method": "r²SCAN+rVV10", "program": "dft", "energy_above_hull_meV_per_atom": 131, "magnetic_order": "none"}, "notes_on_the_results": {"notes": ["Without the coupling, neither edge is a threefold level that lies clear of the other bands, so no split-off energy is given.", "The remaining notes are on the crystal's structure and ground state.", "Its volume ends 10% smaller than in the measured structure from which it began. The calculation leaves out thermal and zero-point expansion.", "Learned potentials relaxed some other structures of this formula and put them higher, and DFT didn't calculate them, so one may still be lower."]}, "run_times": {"this_property": ["r²SCAN single point, 2 runs (56 atoms): 5 s (24 k-points) and 26 s (96 k-points) on 16 vCPUs.", "r²SCAN single point with band energies, 3 runs (56 atoms, 24 k-points): from 6 s (bands at 15 k-points) to 16 s (bands at 38 k-points) on 16 vCPUs, summing to 33 s.", "r²SCAN+SOC single point with band energies (56 atoms, 24 k-points, with a search for the band edges over many further k-points): 38 s on 16 vCPUs (Intel Xeon).", "Together these used 27 vCPU-minutes."]}}